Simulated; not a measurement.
{"property": "XPS core-level shifts at a defect", "host": "monoclinic HfO₂", "formula": "HfO2", "space_group": "P2_1/c", "defect": "N on a site of O next to Ta on a site of Hf", "symbol": "N_O–Ta_Hf(0)", "charge": 0, "series": ["Core-level shifts of N in monoclinic HfO₂", "Core-level shifts of Ta in monoclinic HfO₂", "Core-level shifts of the host's atoms around a guest on a site of O next to Ta on a site of Hf in monoclinic HfO₂"], "method": "Every value is calculated by DFT, and not measured, in the plane-wave PAW program VASP 6.6.1. The cell has 144 sites, on a lattice from r²SCAN in our DFT code, with one mean-value k-point, a cutoff of 410 eV and the PAW files Hf_sv_GW, N, O and Ta_pv. The start is the lowest state of this charge in an earlier search of many sites, shapes and spins, in r²SCAN and HSE06. Its relaxation is in the meta-GGA r²SCAN, as a closed shell. That state's bonds, charges and core levels are used to choose at most three atoms, within 5.5 Å of the defect. On that structure, r²SCAN, the screened hybrid HSE06 and the GGA PBEsol give each one's binding energy as the difference of two total energies (ΔSCF), without and with a whole core hole. Its electron leaves the cell, the valence electrons relax, and the atoms and the other core electrons are held. The hole has no spin, and there is no spin–orbit coupling. Such an energy holds a constant of the PAW file, so only its shift is given, from a reference in the same supercell. Our own code aligns each cell with the perfect one by its far atoms' core levels, and takes out the potential of a charged defect's images, as Kumagai and Oba's point charges (Phys. Rev. B 89, 195205) in the crystal's calculated static permittivity. Bader charges are from critic2, with the smooth valence density summed in the whole density's basins, so they can differ from all-electron ones. The warm-ups start from neutral atoms' density, which in a charged cell draws a harmless warning from VASP's mixer (BRMIX).", "definitions": "A positive shift is to a higher binding energy. It's that between two peaks of one sample, with one Fermi level, in the limit of few defects. A defect that moves the Fermi level also moves all the peaks together, which isn't counted. A charged defect's own potential is counted, with no screening by free carriers or by a nearby defect of the other sign. The initial-state part is from the Kohn–Sham core level in the ground state, and the screening part is the rest, which is negative where the electrons screen the hole better than at the reference. The final state is the one that an SCF with a closed shell reached, and there are no satellites, widths or intensities. Few atoms lie beside a dilute defect, so a shift doesn't show that its peak could be seen. A small v is a vacancy.", "lab_check": "This method missed its lab check, whose mark was a mean miss of 25%. On 36 shifts of a host's atom with one or two known bonds changed, r²SCAN's mean miss was 0.63 eV, or 56% of the measured shifts' mean size (59% in HSE06 and 52% in PBEsol). Of the 34 that were measured at 0.3 eV or more, it gave 33 the right sign and 1 almost no shift, but it gave the smaller shift of Si–H in silicon the wrong sign. All are lines of O, C, Si, Ge or As, so no metal's line was checked, and none was measured at a lone defect in a bulk crystal. They are of the same bond at a surface, at an interface or in a film, where its strain, screening and charge differ. Our shift was too large in 13 of the 14 where our defect was charged (mostly O–H), and too small in 15 of the 22 where it was neutral. On 6 shifts between two forms of a guest, mostly in heavily doped or implanted samples, r²SCAN's mean miss was 2.55 eV (89%), with every sign right. Most of that miss is from two shifts in SiO₂ between forms of opposite charge, which it made about 2.5 times too large.", "known_error": "In our tests in r²SCAN, a cell about twice as large moved 35 shifts at 16 charged defects by a mean 0.02 eV (1.5% of their mean size) and at most 0.08, and 12 shifts at 6 neutral ones by a mean 0.04 eV (6%) and at most 0.15, at a deep defect in silicon. A cutoff of 600 eV with harder PAW files for the light elements moved 20 shifts by a mean 0.01 eV (0.7%). Like atoms' core levels in the perfect cells differ by up to 0.04 eV, and mostly by under 0.01, so a shift of under 0.1 eV means little. Searching 61 defects again, with three times the random moves, found a lower state at 7 of their 183 stable charges (4%).", "notes": ["In our test on one pair of gas molecules, the frozen core of this PAW file for Ta made the Ta 4f shift 16% larger than all-electron ΔSCF's in PySCF.", "In our tests on a few gas molecules, this PAW file for Hf, with its frozen core, made Hf 4f shifts from the HfO₂ molecule's line about 0.3 eV (19%) larger than all-electron ΔSCF's in PySCF."], "lines": [{"line": "N 1s", "atom": "N1", "which": "the defect's own N", "neighbours_in_r²SCAN": "1 Ta at 1.97 Å, 3 Hf at 2.17 to 2.25 Å and 1 O at 2.56 Å", "Bader_charge_in_r²SCAN_e": -1.62, "against": "the line of N_O(-1) in the same crystal", "shift_eV": {"r²SCAN": 0.64, "HSE06": 0.66, "PBEsol": 0.61}, "agreement_between_methods": "The three methods agree on the sign. They span 0.05 eV, or 8% of their mean size.", "parts_in_r²SCAN_eV": {"initial_state": 0.72, "screening": -0.08}, "alignment_and_images_included_in_r²SCAN_eV": 0.12, "reference_sites_in_r²SCAN": [{"neighbours": "4 Hf at 2.10 to 2.17 Å and 4 O at 2.57 to 2.70 Å", "Bader_charge_e": -1.7}]}, {"line": "Ta 4f", "atom": "Ta2", "which": "the defect's own Ta", "neighbours_in_r²SCAN": "1 N at 1.97 Å and 6 O at 1.98 to 2.23 Å", "Bader_charge_in_r²SCAN_e": 2.85, "against": "the line of Ta_Hf(+1) in the same crystal", "shift_eV": {"r²SCAN": -0.89, "HSE06": -0.94, "PBEsol": -0.83}, "agreement_between_methods": "The three methods agree on the sign. They span 0.11 eV, or 12% of their mean size.", "parts_in_r²SCAN_eV": {"initial_state": -0.77, "screening": -0.12}, "alignment_and_images_included_in_r²SCAN_eV": -0.18, "reference_sites_in_r²SCAN": [{"neighbours": "7 O at 1.94 to 2.21 Å", "Bader_charge_e": 2.94}]}, {"line": "Hf 4f", "atom": "Hf7", "which": "the Hf whose bonds the defect changes most, or one of several such, which is on or near a site of its own, 2.2 Å from the nearest part of the defect", "neighbours_in_r²SCAN": "6 O at 2.04 to 2.27 Å and 1 N at 2.17 Å", "Bader_charge_in_r²SCAN_e": 2.61, "against": "the line of Hf in the perfect crystal", "shift_eV": {"r²SCAN": -0.32, "HSE06": -0.33, "PBEsol": -0.29}, "agreement_between_methods": "The three methods agree on the sign. They span 0.04 eV, or 13% of their mean size.", "parts_in_r²SCAN_eV": {"initial_state": -0.21, "screening": -0.11}, "alignment_and_images_included_in_r²SCAN_eV": -0.05, "reference_sites_in_r²SCAN": [{"neighbours": "7 O at 2.04 to 2.25 Å", "Bader_charge_e": 2.65}]}], "structure_in_r²SCAN": {"shape": "One N lies on a 4-fold site of O, with 1 Ta at 1.97 Å, 3 Hf at 2.17 to 2.25 Å and 5 O at 2.56 to 2.81 Å. One Ta lies on a 7-fold site of Hf, with 1 N at 1.97 Å and 6 O at 1.98 to 2.23 Å. Those two atoms are 1.97 Å apart. The site of O that holds N is of kind 1 of 2, which has 4 Hf at 2.14 to 2.25 Å in the perfect crystal.", "largest_force_eV_per_Å": 0.02, "triplet_above_the_closed_shell_at_this_structure_and_k_point_eV": 4.14, "nearest_and_most_shifted_atoms": {"columns": "atom, x, y and z (Å from the defect's middle), Bader charge (e), and initial-state shift (eV; Hf 4f, N 1s, O 1s and Ta 4f) from its own site in the perfect crystal, or for one of the defect's own atoms from its reference", "rows": ["N1 -0.289 -0.681 -0.653 -1.62 +0.72", "Ta2 0.289 0.681 0.653 +2.85 -0.77", "O3 1.466 2.138 0.001 -1.26 +0.40", "O4 1.976 -0.344 0.977 -1.26 +0.31", "O5 -1.216 1.782 1.629 -1.33 +0.22", "O6 1.035 1.343 2.583 -1.28 +0.06", "Hf7 -1.871 -1.845 0.278 +2.61 -0.21", "O8 -0.736 -0.796 1.937 -1.34 +0.10", "O9 -0.822 1.808 -0.916 -1.33 +0.10", "Hf10 -1.446 0.276 -2.306 +2.62 -0.19", "Hf11 0.724 -2.274 -1.876 +2.63 -0.11", "O12 -2.655 -1.218 -1.613 -1.29 -0.06", "O13 0.105 -0.838 -3.331 -1.35 -0.02", "O14 -0.825 -3.437 -0.912 -1.35 -0.03", "O15 1.501 -2.969 0.005 -1.29 -0.02", "O16 2.481 -1.231 -1.623 -1.29 -0.02", "Hf17 3.208 3.299 0.286 +2.65 +0.12", "O18 -3.613 -2.970 -0.008 -1.29 -0.11"]}, "references": {"N_O(-1)": "One N lies on a 4-fold site of O, with 4 Hf at 2.10 to 2.17 Å and 4 O at 2.57 to 2.70 Å. The site of O that holds N is of kind 1 of 2, which has 4 Hf at 2.14 to 2.25 Å in the perfect crystal.", "Ta_Hf(+1)": "One Ta lies on a 7-fold site of Hf, with 7 O at 1.94 to 2.21 Å."}, "primitive_cell_Å": ["5.1136 0.0000 -0.0068", "0.0000 5.1816 0.0000", "-0.8647 0.0000 5.2237"], "supercell_matrix": [[-1, 2, -1], [1, 2, 1], [2, -1, -1]], "nearest_image_Å": 12.4}, "run_times": ["r²SCAN relaxation in VASP, with core levels and a triplet's single point, 3 runs (144 atoms): 472 to 895 s each on 16 vCPUs (AMD EPYC, Intel Xeon).", "r²SCAN relaxation of the perfect cell in VASP, with core levels and Bader charges (144 atoms): 341 s on 16 vCPUs (AMD EPYC).", "r²SCAN single point in VASP, and its Bader charges in critic2, 4 runs (144 atoms): 268 to 336 s each on 16 vCPUs (AMD EPYC, Intel Xeon).", "r²SCAN single points without a core hole and with each, in VASP, from a semilocal warm-up, 5 runs (144 atoms): 404 to 1,273 s each on 16 vCPUs (AMD EPYC).", "HSE06 single point without a core hole, in VASP, from a semilocal warm-up, 4 runs (144 atoms): 1,096 to 1,951 s each on 16 vCPUs (AMD EPYC, Intel Xeon).", "HSE06 single point with a core hole, in VASP, from a semilocal warm-up, 8 runs (144 atoms): 1,254 to 2,022 s each on 16 vCPUs (AMD EPYC, Intel Xeon).", "PBEsol single points without a core hole and with each, in VASP, from a semilocal warm-up, 5 runs (144 atoms): 313 to 554 s each on 16 vCPUs (AMD EPYC).", "PBEsol single point without a core hole, in VASP, from a semilocal warm-up (144 atoms): 222 s on 16 vCPUs (AMD EPYC)."]}